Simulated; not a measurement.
{"layers_of": "chd", "formula": "C6H8", "series": "Only the coverage changes.", "abbreviations": {"chd": "1,3-cyclohexadiene, C6H8"}, "face": "Ru(0001)", "about": "Part of a network of reactions for the thermal atomic layer deposition of Ru on itself. The slab was cut from the crystal at rev-vdW-DF2's lattice (a = 2.711, c = 4.276 Å), and is 6.4 Å thick, with its lowest 50% of atoms held. In rev-vdW-DF2's tests of this slab with Cl, CO and an adatom, a finer k-mesh than the energies' moved an energy of adsorption by up to 0.01 eV (0.5%), a wider cell (where the site was the same) by 0.01 eV (0.6%), and more held layers by 0.07 eV (3.3%), where the percentages are of those energies' mean size.", "method": "Plane-wave PAW DFT in our DFT code. rev-vdW-DF2 made the structures and vibrations, from starts that learned potentials proposed, and r²SCAN+rVV10, optB88-vdW and RPBE are single points on those structures. optB88-vdW is close kin to rev-vdW-DF2, so their agreement shows little. RPBE has no dispersion, so it binds large fragments too weakly, to the slab and to each other. A star marks what is adsorbed. Energies are electronic, with no zero-point energy unless they say so. PET-MAD ran with D3 dispersion. The slab is Ru64, with its lowest 32 atoms held, in a cell of 1.02 nm² by 25 Å, with a dipole correction. Its k-mesh is 2×2 shifted for structures and 3×3 shifted for energies, which are extrapolated from a Gaussian smearing of 0.2 eV. Each energy had a search for lower electronic states. rev-vdW-DF2's also tested for a magnet, and the other methods have spin only where it found one. Each layer is the lowest that was found with every copy whole and touching the slab, and with no atom of the slab over about 1.8 Å from its site. It has to repeat with the cell, so an order that doesn't fit is missed. Copies may not come within bonding distance, of about 1.25 single bonds, except by metal, Si or B atoms, or as bare P. Nothing here tests a layer against breaking up, or against a compound of the film. The cell holds only a few copies, and some counts can't pack evenly in it. So where the binding jumps, and by how much, depends on the cell as well as on the ligand. ", "known_errors": ["Against 9 binding energies of H, O and small molecules on Ru, Rh and Ir, derived from measurements, the mean absolute error was 0.33 eV (29% of the mean size) in rev-vdW-DF2, 0.49 (43%) in r²SCAN+rVV10, 0.33 (29%) in optB88-vdW and 0.29 (25%) in RPBE. In rev-vdW-DF2, all of them were too strong. RPBE's error is mostly that of NH₃ and two alkanes, which it binds too weakly or not at all. In rev-vdW-DF2, 7 differences between them of over 0.2 eV (0.61 on average) were 25% off, and 100% had the right sign. So rev-vdW-DF2 missed our pass mark (0.2 eV and 25%, with differences under 50% off and 85% right in sign). Trends between faces are barely tested. No measured case had a halogen, a precursor or a large ligand, or was on Mo or a compound.", "Against the 7 densest layers seen in vacuum on Ru and Rh, the mean absolute error was 0.10 of a layer (17% of the mean size) in rev-vdW-DF2, 0.14 (23%) in r²SCAN+rVV10, 0.10 (17%) in optB88-vdW and 0.08 (14%) in RPBE. Ours end where one more molecule binds by under 30 kT, partly at assumed temperatures, and Cl's and Br's were 56% and 31% too dense in rev-vdW-DF2, though slow sticking may limit the measured ones. Against 2 measured falls of binding with coverage on Ru, the mean absolute error was 0.18 eV (41% of the mean size) in rev-vdW-DF2, 0.15 (34%) in r²SCAN+rVV10, 0.18 (40%) in optB88-vdW and 0.07 (16%) in RPBE. So rev-vdW-DF2 met our pass mark (20% in the layers, and 0.2 eV and 50% in the falls). No measured case was of a large ligand, or on Mo or a compound.", "For 42 random fragments and faces, a search twice as long from another seed differed by 0.010 eV a copy on average over 216 counts (4% of their mean change with coverage), and 0.24 at worst, where no atom of the slab had moved by over 0.8 Å. Where one had, it was 0.037 eV a copy on average over 69 counts (11% of their mean change with coverage), and 0.23 at worst.", "In 54 random cases with no spin in the narrower cells, VASP's r²SCAN+rVV10 gave the changes in a copy's mean energy with coverage within 0.011 eV of this program's on average (2.4% of their mean size), and 0.05 eV at worst."], "search": "At each count the learned potential PET-MAD began 48 to 112 relaxations, of ordered and random arrangements and of changes to the lowest. Another learned potential also ranked the lowest, with short anneals. DFT relaxed up to 5 of each count, and a lower one may exist.", "reaction": "chd(g) → chd*", "how_to_read": "A further copy's energy is the mean for those added since the row before. Structures have z from the clean slab's highest atom, and leave out H. Distances between copies leave out H.", "clean_face_in_rev-vdW-DF2": {"sides_Å": [[10.84, 0.0], [-5.42, 9.39]], "repeats_of_its_smallest_cell": 16, "work_function_eV": 5.3, "highest_atoms_Å": "Ru 0.01 1.56 -2.06; Ru -1.35 3.91 -2.06; Ru -2.70 6.26 -2.06; Ru -4.06 8.60 -2.06; Ru 2.72 1.56 -2.06; Ru 1.36 3.91 -2.06; Ru 0.01 6.26 -2.06; Ru -1.35 8.60 -2.06; Ru 5.43 1.56 -2.06; Ru 4.07 3.91 -2.06; Ru 2.72 6.26 -2.06; Ru 1.36 8.60 -2.06; Ru 8.14 1.56 -2.06; Ru 6.78 3.91 -2.06; Ru 5.43 6.26 -2.06; Ru 4.07 8.60 -2.06; Ru 1.36 0.78 0.00; Ru 0.00 3.13 0.00; Ru -1.35 5.48 0.00; Ru -2.71 7.82 0.00; Ru 4.07 0.78 0.00; Ru 2.71 3.13 0.00; Ru 1.36 5.48 0.00; Ru 0.00 7.82 0.00; Ru 6.78 0.78 0.00; Ru 5.42 3.13 0.00; Ru 4.07 5.48 0.00; Ru 2.71 7.82 0.00; Ru 9.49 0.78 0.00; Ru 8.13 3.13 0.00; Ru 6.78 5.48 0.00; Ru 5.42 7.82 0.00"}, "layers": [{"copies": 1, "per_nm²": 1.0, "each_further_copy_eV": {"rev-vdW-DF2": -2.48, "r²SCAN+rVV10": -2.89, "optB88-vdW": -2.28, "RPBE": -0.72, "range": "2.17 eV, 104% of their mean size (0.61 eV without RPBE)", "signs": "agree"}, "in_rev-vdW-DF2": {"copies_by_their_bonds": {"C to 1 Ru (×3); C to 2 Ru; H to 1 Ru": 1}, "bonds_to_the_slab_Å": {"C–Ru": "2.16 to 2.46", "H–Ru": "1.87"}, "mean_bader_charge_e": -0.3, "work_function_eV": 4.21, "largest_move_of_a_slab_atom_Å": 0.13, "structure_Å": "C -5.46 9.64 2.02; C -5.69 8.22 2.20; C -4.56 7.34 2.19; C -3.20 7.88 2.57; C -3.19 9.34 3.02; C -4.16 10.21 2.24"}}, {"copies": 2, "per_nm²": 2.0, "each_further_copy_eV": {"rev-vdW-DF2": -2.07, "r²SCAN+rVV10": -2.43, "optB88-vdW": -1.99, "RPBE": -0.21, "range": "2.22 eV, 133% of their mean size (0.44 eV without RPBE)", "signs": "agree"}, "mean_of_all_copies_eV": {"rev-vdW-DF2": -2.27, "r²SCAN+rVV10": -2.66, "optB88-vdW": -2.14, "RPBE": -0.47}, "in_rev-vdW-DF2": {"copies_by_their_bonds": {"C to 1 Ru (×3); C to 2 Ru; H to 1 Ru": 1, "C to 1 Ru (×4); H to 1 Ru": 1}, "bonds_to_the_slab_Å": {"C–Ru": "2.18 to 2.49", "H–Ru": "1.93"}, "to_the_nearest_other_copy_Å": "3.67", "mean_bader_charge_e": -0.41, "work_function_eV": 3.67, "largest_move_of_a_slab_atom_Å": 0.15, "structure_Å": "C 0.02 5.12 2.04; C -0.37 3.72 2.18; C 0.64 2.71 2.24; C 2.05 3.08 2.66; C 2.19 4.52 3.13; C 1.39 5.51 2.30; C 4.94 6.78 2.05; C 5.88 5.65 2.17; C 7.28 5.89 2.26; C 7.79 7.27 2.65; C 6.71 8.27 3.05; C 5.42 8.13 2.27"}}, {"copies": 3, "per_nm²": 2.9, "each_further_copy_eV": {"rev-vdW-DF2": -1.77, "r²SCAN+rVV10": -2.13, "optB88-vdW": -1.65, "RPBE": 0.51, "range": "2.64 eV, 174% of their mean size (0.48 eV without RPBE)", "signs": "differ, but only by RPBE's"}, "mean_of_all_copies_eV": {"rev-vdW-DF2": -2.11, "r²SCAN+rVV10": -2.48, "optB88-vdW": -1.98, "RPBE": -0.14}, "in_rev-vdW-DF2": {"copies_by_their_bonds": {"C to 1 Ru (×3); C to 2 Ru; H to 1 Ru": 2, "C to 1 Ru (×4)": 1}, "bonds_to_the_slab_Å": {"C–Ru": "2.17 to 2.52", "H–Ru": "1.93 to 1.96"}, "to_the_nearest_other_copy_Å": "3.41 to 3.51", "mean_bader_charge_e": -0.5, "work_function_eV": 3.42, "largest_move_of_a_slab_atom_Å": 0.17, "structure_Å": "C -0.03 5.06 2.03; C -0.45 3.67 2.15; C 0.54 2.63 2.23; C 1.95 2.98 2.67; C 2.12 4.42 3.13; C 1.34 5.42 2.30; C 4.94 6.70 2.04; C 5.90 5.61 2.18; C 7.29 5.88 2.28; C 7.76 7.27 2.66; C 6.64 8.22 3.09; C 5.37 8.07 2.28; C 5.49 -0.66 2.07; C 6.92 -0.38 1.91; C 7.43 0.95 2.14; C 6.64 1.79 3.11; C 5.16 1.83 2.77; C 4.59 0.53 2.17"}}, {"copies": 4, "per_nm²": 3.9, "each_further_copy_eV": {"rev-vdW-DF2": 1.43, "r²SCAN+rVV10": 1.45, "optB88-vdW": 1.28, "RPBE": 2.59, "range": "1.31 eV, 78% of their mean size (0.17 eV without RPBE)", "signs": "agree"}, "mean_of_all_copies_eV": {"rev-vdW-DF2": -1.22, "r²SCAN+rVV10": -1.5, "optB88-vdW": -1.16, "RPBE": 0.54}, "in_rev-vdW-DF2": {"copies_by_their_bonds": {"C to 1 Ru; C to 2 Ru; H to 1 Ru": 3, "C to 1 Ru (×3); C to 3 Ru; H to 1 Ru": 1}, "bonds_to_the_slab_Å": {"C–Ru": "2.12 to 2.54", "H–Ru": "1.81 to 1.90"}, "to_the_nearest_other_copy_Å": "3.28 to 3.47", "mean_bader_charge_e": -0.44, "work_function_eV": 3.62, "largest_move_of_a_slab_atom_Å": 0.12, "structure_Å": "C 4.14 8.09 1.89; C 4.39 7.39 3.19; C 4.16 8.01 4.37; C 3.60 9.39 4.50; C 3.15 10.00 3.15; C 4.15 9.58 2.07; C 1.32 2.31 2.00; C 2.66 2.83 2.18; C 2.85 4.25 2.11; C 1.70 5.14 2.55; C 0.50 4.38 3.08; C 0.17 3.14 2.26; C -2.00 8.59 1.90; C -2.82 8.67 3.15; C -2.29 8.33 4.34; C -0.88 7.86 4.54; C 0.00 8.07 3.29; C -0.80 7.68 2.04; C 6.51 3.33 1.87; C 6.01 2.66 3.11; C 6.09 3.27 4.31; C 6.77 4.59 4.53; C 7.50 5.12 3.27; C 6.63 4.81 2.06"}}, {"copies": 5, "per_nm²": 4.9, "each_further_copy_eV": {"rev-vdW-DF2": 3.11, "r²SCAN+rVV10": 3.06, "optB88-vdW": 3.14, "RPBE": 5.57, "range": "2.51 eV, 67% of their mean size (0.08 eV without RPBE)", "signs": "agree"}, "mean_of_all_copies_eV": {"rev-vdW-DF2": -0.36, "r²SCAN+rVV10": -0.59, "optB88-vdW": -0.3, "RPBE": 1.55}, "in_rev-vdW-DF2": {"copies_by_their_bonds": {"C to 1 Ru; C to 2 Ru; H to 1 Ru (×2)": 2, "C to 1 Ru (×2); H to 1 Ru": 2, "C to 1 Ru; C to 2 Ru; H to 1 Ru": 1}, "bonds_to_the_slab_Å": {"C–Ru": "2.12 to 2.51", "H–Ru": "1.77 to 2.00"}, "to_the_nearest_other_copy_Å": "2.74 to 3.26", "mean_bader_charge_e": -0.43, "work_function_eV": 3.5, "largest_move_of_a_slab_atom_Å": 0.26, "structure_Å": "C 3.62 8.50 1.88; C 2.95 8.77 3.17; C 3.36 8.23 4.33; C 4.50 7.26 4.46; C 5.25 6.93 3.15; C 4.51 7.27 1.86; C 6.15 3.60 1.90; C 5.39 3.61 3.18; C 5.94 3.17 4.32; C 7.30 2.56 4.43; C 8.13 2.64 3.13; C 7.26 2.59 1.88; C -0.32 6.97 1.93; C 0.40 6.84 3.17; C -0.16 6.42 4.33; C -1.57 5.95 4.43; C -2.43 6.44 3.26; C -1.73 6.52 1.89; C 1.76 4.35 1.90; C 2.37 4.83 3.18; C 1.99 4.35 4.38; C 0.93 3.31 4.55; C 0.57 2.67 3.20; C 0.42 3.70 2.10; C 2.21 0.20 2.00; C 1.49 0.09 3.31; C 2.11 0.24 4.50; C 3.55 0.62 4.64; C 4.34 0.38 3.34; C 3.55 0.87 2.14"}}], "denser_layers": "The search stopped once further copies bound over 3.5 eV more weakly than a lone one on PET-MAD. Beyond 3 in the cell further copies are unbound against chd(g) in every method, so those rows are forced packings. A real layer may saturate well before that.", "lower_structures": ["In rev-vdW-DF2, with 1 in the cell, a start in which a copy broke up ended 0.38 eV a cell lower, so that layer is at best metastable."], "whether_the_methods_agree_on_further_copies": {"margin_eV": 0.05, "on_each_member's_sign": {"agree": 4, "disagree": 1}, "on_each_pair's_order": {"agree": 10, "disagree": 0}}, "run_times": ["a search for a fragment's layers with the learned potential PET-MAD (148 atoms): 2,555 s on 16 vCPUs (AMD EPYC).", "anneals by molecular dynamics, and relaxations with a learned potential, and not DFT, 5 runs (78 to 134 atoms): 115 to 135 s each on one shared H100.", "relaxations with a learned potential, and not DFT, 5 runs (78 to 134 atoms): 2 to 5 s each on one shared H100.", "rev-vdW-DF2 relaxation of a slab in our DFT code, 23 runs (64 to 134 atoms): 29 to 371 s each on 16 vCPUs (AMD EPYC).", "rev-vdW-DF2 single point on a slab in our DFT code, with a search for lower electronic states, 7 runs (64 to 134 atoms): 18 to 607 s each on 16 vCPUs (AMD EPYC).", "r²SCAN+rVV10 single point on a slab in our DFT code, with a search for lower electronic states, 6 runs (64 to 134 atoms): 115 to 261 s each on 16 vCPUs (AMD EPYC).", "optB88-vdW single point on a slab in our DFT code, with a search for lower electronic states, 6 runs (64 to 134 atoms): 35 to 113 s each on 16 vCPUs (AMD EPYC, Intel Xeon).", "RPBE single point on a slab in our DFT code, with a search for lower electronic states, 6 runs (64 to 134 atoms): 31 to 69 s each on 16 vCPUs (AMD EPYC)."]}